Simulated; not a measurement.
{"formula": "BiTeI", "space_group": "P3m1", "property": "relaxed structure and ground state", "method": {"name": "BEEF-vdW", "program": "VASP 6.6.1", "in_general": "The crystal is relaxed with density functional theory in VASP, a plane-wave PAW code, using BEEF-vdW, a nonlocal van der Waals functional that was trained on molecules, solids and surfaces, with spin. DFT starts from a learned potential's guess (PET-MAD or PET-OMat) where that lies near the starting structure, and from the starting structure too where the guess goes far. A few collinear magnetic orders are tried wherever a moment survives, and the relaxation keeps the starting symmetry unless such an order lowers it. All this is at 0 K, for perfectly ordered crystals, without zero-point energy, spin–orbit coupling or a Hubbard U. VASP gives the energies, forces and stresses, and our own optimiser moves the atoms and the cell, with the stress corrected for the finite cutoff.", "caveats": ["Spin–orbit coupling, which is left out, may narrow or close this gap. In our tests on 266 insulators with bismuth, pooled over methods from PBE and r²SCAN to hybrids and G₀W₀, it took 0.45 eV off the gap in the median, and up to 1.7.", "It is sometimes given in P3, a subgroup of this structure's P3m1."]}, "structure": {"cell": {"a": 4.465, "c": 7.534}, "sites": [["Bi", "1a", 0, 0, 0], ["Te", "1b", "1/3", "2/3", 0.2268], ["I", "1c", "2/3", "1/3", 0.7186]], "relaxed_in": "BEEF-vdW", "starting_structure": "a calculated one from the Materials Project", "before_relaxation": {"space_group": "P3m1", "cell": {"a": 4.396, "c": 7.223}, "sites": [["Bi", "1a", 0, 0, 0], ["Te", "1b", "1/3", "2/3", 0.2345], ["I", "1c", "2/3", "1/3", 0.7102]]}}, "values": {"volume_Å3_per_atom": 43.35, "density_g_per_cm3": 5.92, "formation_energy_eV_per_atom": -0.382, "band_gap_eV": 1.34, "least_direct_gap_eV": 1.47, "magnetic_order": "none"}, "notes_on_the_results": {"notes": ["Relaxed BiTeI: space group P3m1, 3 atoms in the primitive cell, 43.35 Å³ per atom, 5.92 g/cm³", "Neighbours: Bi has 3 Te at 3.09 Å and 3 I at 3.34 Å [BiTe₃I₃ octahedron, angles 84 to 92°]. Te has 3 Bi at 3.09 Å. I has 3 Bi at 3.34 Å.", "The strongest bonds, judged by their lengths, form layers, and the shortest contact between those is Te–I at 4.51 Å.", "Formation energy: −0.382 eV per atom, from rhombohedral Bi (space group R-3m), trigonal Te (space group P3_121) and solid I₂ (space group Cmce).", "Magnetism: no moments survive from a start with parallel spins.", "Band gap (BEEF-vdW): 1.34 eV, indirect, from a point near k = (0.06, 0.06, 0.5) to A. At their nearest, the two edges' k-points lie 0.16 Å⁻¹ apart. The least direct gap is 1.47 eV, at A. Spin–orbit coupling, which is left out, may narrow or close this gap. In our tests on 266 insulators with bismuth, pooled over methods from PBE and r²SCAN to hybrids and G₀W₀, it took 0.45 eV off the gap in the median, and up to 1.7. Here k is in the reciprocal axes of the conventional cell."]}, "run_times": {"this_calculation": ["VASP, BEEF-vdW single point (3 atoms, 48 k-points, spin-polarised, light settings): 63 s on 16 vCPUs (AMD EPYC).", "The learned potential PET-OMat, finite-difference Hessian to precondition DFT's relaxation, 2 runs (3 atoms): 6 to 8 s each on 4 vCPUs (AMD EPYC).", "VASP, BEEF-vdW relaxation, 2 runs (3 atoms, 3 steps): 71 s (48 k-points) and 81 s (196 k-points) on 16 vCPUs.", "VASP, BEEF-vdW single point with band energies (3 atoms, 75 k-points, bands at 98 k-points): 44 s on 16 vCPUs (AMD EPYC).", "Together these used 70 vCPU-minutes."]}}